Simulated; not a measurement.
{"formula": "Sr5(BO3)3Cl", "space_group": "C222_1", "property": "electronic permittivity and Born charges", "method": {"name": "HSE06 perturbation theory, with the ions held, on the structure from r²SCAN", "program": "dft", "known_error": "In our tests of HSE06 on 19 crystals without moments, the electronic permittivity was typically 2% from the measured one, and at worst 35% too low."}, "notes": ["The indices and the reflectance, at normal incidence, hold well below the gap and above the vibrations, and the polarisability is by Clausius and Mossotti's relation. A single permittivity is a mean over directions, and the single index and the reflectance follow from the mean electronic permittivity. The principal indices are listed lowest first, and the birefringence is their spread.", "Tensors have x along a and y in the plane of a and b, and a Born tensor is that of the atom at its site's listed position, with a row for each direction of the field. An element's sites are numbered in the structure's order.", "The structure's stability wasn't tested in HSE06.", "The remaining notes are on the crystal's structure and ground state.", "The gap in r²SCAN is typically 20 to 30% too narrow, by our tests."], "values": {"electronic_permittivity": 2.85, "refractive_index": 1.69, "principal_refractive_indices": [1.678, 1.683, 1.701], "birefringence": 0.023, "reflectance_below_the_gap": 0.065, "electronic_polarisability_Å3_per_formula_unit": 24.0, "electronic_permittivity_tensor": [[2.89, 0, 0], [0, 2.83, 0], [0, 0, 2.82]], "born_charges_e": [{"site": "Sr1", "mean": 2.55, "tensor": [[2.56, 0, 0], [0, 2.48, -0.2], [0, -0.19, 2.6]]}, {"site": "Sr2", "mean": 2.46, "tensor": [[2.42, 0, -0.21], [0, 2.29, 0], [-0.26, 0, 2.68]]}, {"site": "Sr3", "mean": 2.48, "tensor": [[2.37, 0, -0.05], [0, 2.41, 0], [-0.08, 0, 2.65]]}, {"site": "Sr4", "mean": 2.41, "tensor": [[2.59, 0.03, -0.04], [0.03, 2.33, 0.08], [-0.08, 0.03, 2.32]]}, {"site": "B1", "mean": 1.95, "tensor": [[2.48, 0, 0], [0, 0.77, -0.13], [0, -0.02, 2.59]]}, {"site": "B2", "mean": 1.99, "tensor": [[2.51, -0.22, 0.59], [-0.24, 2.55, 0.76], [0.64, 0.79, 0.92]]}, {"site": "O1", "mean": -1.92, "tensor": [[-2.55, 0, 0], [0, -1.51, 0.04], [0, 0.02, -1.71]]}, {"site": "O2", "mean": -1.92, "tensor": [[-1.96, -0.31, -0.35], [-0.35, -2.01, -0.37], [-0.35, -0.33, -1.81]]}, {"site": "O3", "mean": -1.9, "tensor": [[-1.88, 0.4, 0], [0.45, -2.4, -0.41], [0, -0.39, -1.41]]}, {"site": "O4", "mean": -1.88, "tensor": [[-2.46, 0.31, 0.34], [0.27, -1.8, 0.07], [0.36, 0.08, -1.37]]}, {"site": "O5", "mean": -1.87, "tensor": [[-1.87, 0.08, -0.36], [0.1, -1.38, 0.05], [-0.36, 0.01, -2.37]]}, {"site": "Cl", "mean": -1.18, "tensor": [[-1.12, 0, -0.14], [0, -1.03, 0], [-0.15, 0, -1.39]]}]}, "structure": {"cell": {"a": 10.015, "b": 14.205, "c": 7.429}, "sites": [["Sr", "4a", 0.2391, 0, 0], ["Sr", "4b", 0, 0.3655, 0.25], ["Sr", "4b", 0, 0.6378, 0.25], ["Sr", "8c", 0.1333, 0.1284, 0.5633], ["B", "4a", 0.6298, 0, 0], ["B", "8c", 0.1971, 0.212, 0.971], ["O", "4a", 0.4909, 0, 0], ["O", "8c", 0.1178, 0.1471, 0.8852], ["O", "8c", 0.1459, 0.2994, 0.0135], ["O", "8c", 0.1703, 0.3097, 0.5105], ["O", "8c", 0.1957, 0.4997, 0.1624], ["Cl", "4b", 0, 0.0528, 0.25]], "relaxed_in": "r²SCAN", "starting_structure": "a measured one from the Crystallography Open Database"}, "ground_state": {"method": "r²SCAN", "program": "dft", "energy_above_hull_meV_per_atom": 0, "magnetic_order": "none"}, "run_times": {"this_property": ["HSE06 single point (36 atoms, 6 k-points): 19 s on 16 vCPUs (AMD EPYC).", "HSE06 DFPT permittivity and Born charges with their ground state (36 atoms, 6 k-points, further k-points of its own for the field's response): 2.6 min on 16 vCPUs (AMD EPYC).", "Together these used 47 vCPU-minutes."]}}